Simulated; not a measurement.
{"fragment": "CH2CHCH", "formula": "C3H4", "face": "CoSi₂(110)", "about": "Part of a network of reactions for the thermal atomic layer deposition of CoSi2 on itself. The slab was cut from the crystal at rev-vdW-DF2's lattice (a = 5.349 Å), and is 7.6 Å thick, with its lowest 60% of atoms held and Co and Si outermost. In rev-vdW-DF2 its surface energy is 16% above that of the lowest face that was tried, (111), at chemical potentials midway between those of the film's equilibria with its two neighbouring solids. In rev-vdW-DF2's tests of this slab with Cl, CO and an adatom, a finer k-mesh than the energies' moved an energy of adsorption by up to 0.03 eV (1.8%), a wider cell (where the site was the same) by 0.02 eV (1.3%), and more held layers by 0.03 eV (1.8%), where the percentages are of those energies' mean size.", "method": "Plane-wave PAW DFT. rev-vdW-DF2 made the structures and vibrations, from starts that learned potentials proposed, and r²SCAN+rVV10, optB88-vdW and RPBE are single points on those structures. optB88-vdW is close kin to rev-vdW-DF2, so their agreement shows little, and RPBE has no dispersion, so it binds large fragments too weakly. A star marks what is adsorbed. Each fragment is alone in its cell on a clean face, where a film that grows is crowded and rough. Energies are electronic, with no zero-point energy unless they say so. The slab is Co30Si60, with its lowest 54 atoms held, in a cell of 1.21 nm² by 22.5 Å, with a dipole correction. Its k-mesh is 2×2 shifted for structures and 3×3 shifted for energies, which are extrapolated from a Gaussian smearing of 0.2 eV. Each energy had a search for lower electronic states. rev-vdW-DF2's also tested for a magnet, and the other methods have spin only where it found one. Free molecules and solids were relaxed in rev-vdW-DF2 too, in cells and meshes of their own, and each method has one cutoff for them and the slab. Atoms count as bonded within 1.22 times the sum of their covalent radii plus 0.1 Å, and hollows of different stacking aren't told apart. Wavenumbers are with the slab held still, so by the reduced mass the stretch of a bond to one of its atoms is too low, by up to about half where that atom is much the lighter.", "search": "The learned potential PET-MAD relaxed 112 starts, which were made by docking it at random sites. It then tried 64 changes to the lowest. Another learned potential relaxed 144 more starts. DFT relaxed 3 of the proposed structures.", "known_errors": ["Against 9 binding energies of H, O and small molecules on Ru, Rh and Ir, derived from measurements, the mean absolute error was 0.33 eV (29% of the mean size) in rev-vdW-DF2, 0.49 (43%) in r²SCAN+rVV10, 0.33 (29%) in optB88-vdW and 0.29 (25%) in RPBE. In rev-vdW-DF2, all of them were too strong. RPBE's error is mostly that of NH₃ and two alkanes, which it binds too weakly or not at all. In rev-vdW-DF2, 7 differences between them of over 0.2 eV (0.61 on average) were 25% off, and 100% had the right sign. So rev-vdW-DF2 missed our pass mark (0.2 eV and 25%, with differences under 50% off and 85% right in sign). Trends between faces are barely tested. No measured case had a halogen, a precursor or a large ligand, or was on Mo or a compound.", "A random 75 early fragments were searched again, about three times as hard and from another seed. In rev-vdW-DF2 that found a state over 0.1 eV lower (3% of a mean formation energy) in 6 of them, by at most 0.8 eV. The larger ones among them had had about 50 to 65 starts on PET-MAD, where later ones have 112."], "first_starts_that_became_something_else_on_PET-MAD": {"cyclo[CH2CHCH]*": 1}, "formation_energy_eV": {"reaction": "3 CH4(g) → CH2CHCH* + 4 H2(g)", "rev-vdW-DF2": 2.23, "r²SCAN+rVV10": 2.35, "optB88-vdW": 2.23, "RPBE": 3.25, "range": "1.02 eV, 41% of their mean size (0.12 eV without RPBE)", "signs": "agree"}, "in_rev-vdW-DF2": {"bonded": "C to 1 Co and 1 Si; C to 1 Co; C to 1 Si", "bonds_to_the_slab_Å": {"C1–Si(s)": [1.87], "C1–Co(s)": [2.08], "C3–Co(s)": [2.1], "C5–Si(s)": [1.94]}, "own_bonds_Å": {"C1–H2": 1.09, "C1–C3": 1.41, "C3–H4": 1.1, "C3–C5": 1.51, "C5–H6": 1.1, "C5–H7": 1.11}, "bader_charge_e": -1.38, "bader_charges_e": {"C1": -0.82, "H2": 0.05, "C3": -0.1, "H4": 0.04, "C5": -0.6, "H6": 0.02, "H7": 0.03}, "work_function_eV": {"clean": 5.09, "with_it": 4.71}, "d_band_centre_of_the_bonded_atoms_when_clean_eV": -1.17, "largest_move_of_a_slab_atom_Å": 0.34, "poses_and_their_eV_above_it_on_the_structures_mesh": [["C to 1 Co and 1 Si; C to 1 Co; C to 1 Si", 0.0], ["C to 1 Co and 1 Si (×2); C to 1 Co", 0.26]], "structure_Å": "C1 0.00 0.00 1.50; H2 -0.99 0.18 1.94; C3 1.12 0.69 2.03; H4 0.94 1.41 2.83; C5 2.55 0.24 1.85; H6 3.24 1.07 2.06; H7 2.82 -0.61 2.51; Co(s) 0.66 1.36 0.09; Si(s) 0.24 -1.11 0.02; Si(s) 2.62 -0.28 -0.01"}, "run_times": ["a search for a fragment's poses with the learned potential PET-MAD (97 atoms): 794 s on 16 vCPUs (Intel Xeon).", "relaxations with a learned potential, and not DFT (97 atoms): 26 s on one shared H100.", "rev-vdW-DF2 relaxation of a slab, 4 runs (90 to 97 atoms): 25 to 165 s each on 16 vCPUs (AMD EPYC, Intel Xeon).", "rev-vdW-DF2 single point on a slab, with a search for lower electronic states, 3 runs (90 to 97 atoms): 28 to 228 s each on 16 vCPUs (AMD EPYC).", "r²SCAN+rVV10 single point on a slab, with a search for lower electronic states, 2 runs (90 to 97 atoms): 186 to 234 s each on 16 vCPUs (Intel Xeon).", "optB88-vdW single point on a slab, with a search for lower electronic states, 2 runs (90 to 97 atoms): 46 to 64 s each on 16 vCPUs (AMD EPYC, Intel Xeon).", "RPBE single point on a slab, with a search for lower electronic states, 2 runs (90 to 97 atoms): 34 to 50 s each on 16 vCPUs (AMD EPYC, Intel Xeon).", "rev-vdW-DF2 force constants of an adsorbate by finite differences in the DFT code, 2 runs (97 atoms): 322 to 386 s each on 16 vCPUs (AMD EPYC)."]}